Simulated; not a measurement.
{"formula": "La6Sb2TeSe3", "space_group": "C2/m", "property": "orbital make-up of the electronic states", "method": {"name": "r²SCAN+rVV10, with Löwdin's projections of the states", "program": "our DFT code", "known_error": "In our tests on 61 crystals, our DFT code and VASP agreed within 0.05 eV on a centre and 1 point on a share nine times in ten, but another choice of orbitals often changes a share by 10 to 60% of itself, and typically moves a centre by 0.1 eV, or by 0.3 for an early metal's d and 0.7 for a metal's p."}, "notes": ["Our DFT code projects the states on free atoms' orbitals, made orthogonal by Löwdin's method, and our own script averages over energy, so counts and shares are approximate.", "A shell's centre is the mean energy of the middle 80% of its filled states, over all its element's atoms, and its marks are the means around their 10% and 90% points. Its count includes its share of the bonds, so a formally empty shell has one too.", "Energies are from the Fermi level, and states are counted down to −12 eV, or −17 for La 5d, Sb 5s, Sb 5p, Te 5s, Te 5p and Se 4p. A shell may have gaps between its marks, so its centre is a mean and needn't be a level. Weight in a distant band can pull a mark far out, and the centre too.", "Densities of states are of both spins, and are converged to about 5%, except beside narrow peaks and in dips. Those at the Fermi level are averaged over about 0.1 eV, so beside a steep edge they take in its tail.", "The rest of the states lies in shells that aren't named, such as most elements' outer s, or in no orbital, as between the atoms. Most metals' empty p shells aren't projected on, so their neighbours' counts and shares take in part of that weight.", "The d shell of La is wide enough to take in part of the neighbours' states, so its weight in the filled states and at the Fermi level can be too high.", "The f shell of La is empty in the free atom, so its count is mixed in from other states, and its weight in the filled states and at the Fermi level depends much on the projection.", "These states are calculated without spin–orbit coupling, which would split Sb 5p, Se 4p and Te 5p."], "values": {"filled_shells": {"La 5d": {"electrons_per_atom": 2.1, "centre_eV": null, "lower_mark_eV": null, "upper_mark_eV": -0.4}, "La 4f": {"electrons_per_atom": 0.2, "centre_eV": -2.12, "lower_mark_eV": -4.5, "upper_mark_eV": -0.2}, "Sb 5s": {"electrons_per_atom": 1.5, "centre_eV": -9.25, "lower_mark_eV": -9.4, "upper_mark_eV": -8.9}, "Sb 5p": {"electrons_per_atom": 3.7, "centre_eV": -2.4, "lower_mark_eV": -3.3, "upper_mark_eV": -1.9}, "Te 5s": {"electrons_per_atom": 1.6, "centre_eV": -12.12, "lower_mark_eV": -12.2, "upper_mark_eV": -12.1}, "Te 5p": {"electrons_per_atom": 4.4, "centre_eV": -3.84, "lower_mark_eV": -4.9, "upper_mark_eV": -3.1}, "Se 4p": {"electrons_per_atom": 4.5, "centre_eV": -4.41, "lower_mark_eV": -5.0, "upper_mark_eV": -3.5}}, "states_at_the_fermi_level_per_eV_per_atom": 0.44, "mean_states_per_eV_per_atom_in_ranges_from_the_fermi_level": {"−1.5 to 0 eV": 0.22, "−0.3 to 0 eV": 0.41, "0 to 0.3 eV": 0.54, "0 to 1.5 eV": 1.41}, "shares_at_the_fermi_level_percent": {"La 5d": 71, "La 4f": 16, "Sb 5p": 4, "Se 4p": 3, "Te 5p": 1, "the rest": 5}, "states_at_the_fermi_level_per_eV_per_atom_of_its_element": {"La 5d": 0.63, "La 4f": 0.14, "Sb 5s": 0.002, "Sb 5p": 0.1, "Te 5s": 0.002, "Te 5p": 0.058, "Se 4p": 0.046}}, "structure": {"cell": {"a": 19.382, "b": 4.454, "c": 8.904, "beta": 103.14}, "sites": [["La", "4i", 0.1644, 0, 0.5902], ["La", "4i", 0.1718, 0, 0.0778], ["La", "4i", 0.497, 0, 0.2639], ["Sb", "4i", 0.3342, 0, 0.6681], ["Te", "2a", 0, 0, 0], ["Se", "2c", 0, 0, 0.5], ["Se", "4i", 0.334, 0, 0.1661]], "relaxed_in": "r²SCAN+rVV10", "starting_structure": "a calculated one from the Alexandria database"}, "ground_state": {"method": "r²SCAN+rVV10", "program": "our DFT code", "energy_above_hull_meV_per_atom": 17, "magnetic_order": "none"}, "notes_on_the_results": {"notes": ["Part of La 5d lies far down, among the s bands, which pull its lower mark down to −8.2 eV, and can pull its centre too, which comes out at −3.01 eV, so neither is given as a value.", "Within 1.5 eV of the Fermi level the density of states, per eV and atom and averaged over about 0.1 eV, is highest (6.99) at the upper end of that range. Within 1.5 eV of the Fermi level it is lowest (0.017) at −1.40 eV."]}, "run_times": {"this_property": ["Our DFT code, r²SCAN+rVV10 single point with density of states (12 atoms, 256 k-points, 1,800-point k-mesh for the density of states): 2.3 min on 16 vCPUs (AMD EPYC)."]}}